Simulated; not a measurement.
{"formula": "Rb2PaCl6", "space_group": "P-3m1", "property": "electric field gradients and quadrupole couplings", "method": {"name": "r²SCAN+rVV10", "program": "dft", "known_error": "In our tests on 74 crystals, none a known magnet or with a U, 83 quadrupole couplings lay typically 10% from the measured ones, but small ones can be far off, and in four salts with nearly degenerate d orbitals Fe's Mössbauer splittings were mostly 1.6 to 3 times too large."}, "notes": ["The gradients are for atoms at rest. Vzz is the tensor's principal value of largest size. A coupling is the size of eQVzz/h, for the isotope's tabulated quadrupole moment Q (Stone, IAEA, INDC(NDS)-0833, 2021).", "Spin–orbit coupling is left out, which can move the gradients at and beside Pa. In our tests it moved some heavy elements' by next to nothing, and Bi's in Bi₂Se₃ by over half.", "The gradients are those of the magnetic state, whose order, uneven filling of the orbitals or slight distortion can give a site a gradient or an asymmetry that the structure's symmetry forbids. Where it makes a site's atoms differ, the largest is given. An NQR line leaves out the hyperfine field of that order, which would split it.", "The remaining notes are on the crystal's structure and ground state.", "Few compounds of Pa have been made, so a missing competing phase is likelier than usual.", "A partly filled 5f shell has several states in r²SCAN, and a calculation can end in one that is up to 0.1 eV per atom above the lowest, with another gap and another ranking of the magnetic orders.", "r²SCAN puts the filled 5f levels of protactinium too high and the empty ones too low, so the real gap may be much wider than r²SCAN's, as it was by 1.5 to 2 eV in our tests of three dioxides.", "With spin–orbit coupling a gap in r²SCAN+rVV10 is usually too narrow, so it needn't be nearer the real one than the gap without.", "r²SCAN+rVV10 can choose the wrong magnetic order, or give one to a crystal that really has none."], "caution": "The crystal's structure or ground state is in some doubt; see the notes after the results.", "values": {"sites": {"Rb": {"Vzz_1e21_V_per_m2": -1.11, "asymmetry": 0.0, "isotope": "87Rb", "quadrupole_coupling_size_MHz": 3.57, "highest_NQR_line_MHz": 1.78}, "Pa": {"Vzz_1e21_V_per_m2": null}, "Cl": {"Vzz_1e21_V_per_m2": 2.52, "asymmetry": 0.66, "Vzz_axis": "towards a neighbouring Pa", "isotope": "35Cl", "quadrupole_coupling_size_MHz": 4.99, "highest_NQR_line_MHz": 2.67}}}, "structure": {"cell": {"a": 7.344, "c": 5.799}, "sites": [["Rb", "2d", "1/3", "2/3", 0.2591], ["Pa", "1a", 0, 0, 0], ["Cl", "6i", 0.1737, 0.8263, 0.7512]], "relaxed_in": "r²SCAN+rVV10", "starting_structure": "a calculated one, made by putting other elements into a structure from the Materials Project or the Crystallography Open Database and relaxing it with the learned potential PET-OMat"}, "ground_state": {"method": "r²SCAN+rVV10", "program": "dft", "energy_above_hull_meV_per_atom": 0, "magnetic_order": "ferromagnetic", "kind_of_order_is_decided_in_this_method": false}, "notes_on_the_results": {"notes": ["In 10²¹ V/m², Vzz comes out as +10.1 (asymmetry 0.00) at Pa. That isn't given as a value, since the f shell may be partly filled, and this calculation can't be relied on for which of its orbitals are filled.", "By Löwdin's projections, Cl's p orbital along the axis of Vzz holds 1.76 electrons, and the two across it 1.85 each on average. These counts move charge from anions to cations, so they compare only between sites with like neighbours, and to about 0.03 electron. In our tests an imbalance of under 0.2 electron followed the gradient poorly.", "The remaining notes are on the crystal's structure and ground state.", "The ground state's moments on protactinium are the spins alone, without the orbital moments that spin–orbit coupling brings. The real moments on protactinium, and their order, may be quite different, or they may vanish.", "The magnetic order is undecided, since the lowest states are too close to rank with confidence.", "The gap depends on the order: in r²SCAN+rVV10 and on the same k-points, another state, with opposed spins and no net moment, has a gap that is 0.05 eV wider."]}, "run_times": {"this_property": ["r²SCAN+rVV10 single point with electric field gradients (9 atoms, 288 k-points, spin-polarised): 16 s on 16 vCPUs (Intel Xeon).", "r²SCAN+rVV10 single point (9 atoms, 288 k-points, spin-polarised): 28 s on 16 vCPUs (Intel Xeon).", "Together these used 12 vCPU-minutes."]}}